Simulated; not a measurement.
{"formula": "YMgCuAg", "space_group": "F-43m", "property": "relaxed structure and formation energy", "method": {"name": "r²SCAN", "program": "dft", "known_error": "On alloys and other crystals with few anions or none in our tests, it missed measured formation enthalpies by 0.05 eV per atom and volumes by 1.5% on average. Its competing phases and elements may have used any of our builds. Put on one zero, their energies agreed within 0.13 meV per atom in nine of ten, but about one magnetic run in fifty ended in another state."}, "notes": ["A learned potential took the relaxation's first steps, and DFT finished it. No distortion of lower symmetry was looked for, except any that an order of spins or orbitals brings, so the crystal may be unstable against one.", "The hull is built from a list of measured and predicted phases of these elements, in the same method. Most of those were relaxed by a learned potential and then loosely by DFT, which in a few left the potential's cell as it was.", "In our tests the cohesive energies of 22 transition metals missed by 0.4 eV per atom on average, and a compound carries its elements' errors in proportion.", "The states at the Fermi level are averaged over about 0.1 eV.", "The formation energy is relative to hcp Y (ferromagnetic in r²SCAN, unlike the real metal; the moments lower that metal by about 40 meV per Y atom), hcp Mg, fcc Cu and fcc Ag.", "Our list of phases has no other structure of this formula, so none was compared."], "structure": {"cell": {"a": 6.805}, "sites": [["Y", "4a", 0, 0, 0], ["Mg", "4b", 0.5, 0.5, 0.5], ["Cu", "4c", 0.25, 0.25, 0.25], ["Ag", "4d", 0.75, 0.75, 0.75]], "relaxed_in": "r²SCAN", "before_relaxation": {"source": "a calculated one from the Alexandria database", "space_group": "F-43m", "cell": {"a": 6.86}, "sites": [["Y", "4a", 0, 0, 0], ["Mg", "4b", 0.5, 0.5, 0.5], ["Cu", "4c", 0.25, 0.25, 0.25], ["Ag", "4d", 0.75, 0.75, 0.75]]}}, "values": {"formation_energy_eV_per_atom": -0.214, "energy_above_hull_meV_per_atom": 50, "cohesive_energy_eV_per_atom": 3.36, "band_gap_eV": 0.0, "states_at_fermi_level_per_eV_per_atom": 0.67, "unenhanced_sommerfeld_coefficient_mJ_per_K2_per_mol_of_atoms": 1.58, "density_g_per_cm3": 6.0, "volume_Å3_per_atom": 19.7, "magnetic_order": "none", "dimensions_of_bonding": 3, "is_polar": false, "nearest_neighbours_Å": {"Mg–Cu": 2.95, "Y–Ag": 2.95}, "neighbours": {"Y": "4 Ag at 2.95 Å, 4 Cu at 2.95 Å and 6 Mg at 3.40 Å", "Mg": "4 Cu at 2.95 Å, 4 Ag at 2.95 Å and 6 Y at 3.40 Å", "Cu": "4 Mg at 2.95 Å, 4 Y at 2.95 Å and 6 Ag at 3.40 Å", "Ag": "4 Y at 2.95 Å, 4 Mg at 2.95 Å and 6 Cu at 3.40 Å"}, "lowest_mixture_of_other_formulas": [{"formula": "YMgAg", "space_group": "P-62m", "share_of_atoms": 0.375, "formation_energy_eV_per_atom": -0.284, "structure_is_from": "the Materials Project"}, {"formula": "YMgCu4", "space_group": "F-43m", "share_of_atoms": 0.375, "formation_energy_eV_per_atom": -0.224, "structure_is_from": "the Materials Project"}, {"formula": "YMgAg2", "space_group": "Fm-3m", "share_of_atoms": 0.25, "formation_energy_eV_per_atom": -0.294, "structure_is_from": "the Materials Project"}], "energy_above_that_mixture_meV_per_atom": 50}, "notes_on_the_results": {"notes": ["No lower state came from starting with parallel or opposed spins."]}, "run_times": {"relaxation_and_ground_state": ["The learned potential PET-MAD, first guess at the structure, which DFT may not use (4 atoms): 11 s on 4 vCPUs (AMD EPYC).", "r²SCAN single point, 8 runs: from 5 s (4 atoms, 432 k-points, light settings) to 19 s (8 atoms, 216 k-points, spin-polarised, light settings) on 4 vCPUs (AMD EPYC), summing to 72 s.", "r²SCAN relaxation, 2 runs (4 atoms, 4 steps): 10 s (8×8×8 k-mesh) and 16 s (14×14×14 k-mesh) on 4 vCPUs (AMD EPYC).", "r²SCAN single point with band energies (4 atoms, 8×8×8 k-mesh, bands at 108 k-points): 11 s on 4 vCPUs (AMD EPYC).", "Together these used 8.0 vCPU-minutes."]}}